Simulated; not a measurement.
{"formula": "Ga7AlP8", "space_group": "F-43m", "property": "a calculation that gave no result", "of": {"calculation": "a search for hops in a learned potential", "settings": {"ion": "Al", "by": "vacancy"}}, "method": {"name": "a search for hops in a learned potential, for the crystal as relaxed in r²SCAN", "program": "UPET 0.3.1, and the DFT code"}, "notes": ["The remaining notes are on the crystal's structure and ground state.", "The gap in r²SCAN is typically 20 to 30% too narrow, by our tests."], "structure": {"cell": {"a": 10.912}, "sites": [["Ga", "4a", 0, 0, 0], ["Ga", "24g", 0.0001, 0.25, 0.25], ["Al", "4b", 0.5, 0.5, 0.5], ["P", "16e", 0.375, 0.375, 0.375], ["P", "16e", 0.875, 0.875, 0.875]], "relaxed_in": "r²SCAN", "starting_structure": "an ordered model of a disordered alloy, made by putting other elements into a structure from the Materials Project or the Crystallography Open Database and relaxing it with the learned potential PET-OMat"}, "ground_state": {"method": "r²SCAN", "program": "dft", "energy_above_hull_meV_per_atom": 2, "magnetic_order": "none"}, "notes_on_the_results": {"notes": ["No barrier is given for Al by vacancies, since the search in the learned potential failed to reach the saddle of a hop that may decide the barrier, and a second search, in PET-OMat, gave no sound path either. So DFT had no sound path to calculate. The search ran in the learned potential PET-MAD, in a supercell of 64 atoms that repeats every 10.9 Å, with the crystal's lattice held. The potential has no notion of charge. Halfway along, and roughly relaxed by the potential in the smaller cell, one hop whose saddle wasn't reached lies at 3.77 eV. The search broke down there, so that is no result. Its band had its highest image at 12.65 eV when given up, which is no result either. The search was then repeated with PET-OMat as the potential. Halfway along, and roughly relaxed by the potential in the smaller cell, one hop whose saddle wasn't reached lies at 3.46 eV (though its saddle is probably over 3.60). The search broke down there, so that is no result. Its band had its highest image at 4.62 eV when given up, which is no result either. Every barrier, place, length and energy here, but the perfect crystal's, comes from structures that the learned potential relaxed and DFT didn't. Fixed settings of the search for hops, unless a run says otherwise: BFGS relaxes the defect's forms to 0.015 eV/Å or for 150 steps, whichever comes first. A band starts with 5 to 9 images between its ends, and has springs of 1 eV/Å² and the improved tangent. FIRE moves it to 0.3 eV/Å or for 25 steps, and then, with its top image climbing and looser limits for the others, to 0.04 eV/Å or for 80 steps. A band that passes a resting place is split there. A top image that hasn't settled is then moved on its own, by BFGS. A hop is given up if its ends relax to other places, if over 0.12 eV/Å is left on its top image, or if an atom jumps over 2.2 Å between images. In a larger cell BFGS relaxes each form and saddle to 0.01 eV/Å or for 110 steps, with a saddle kept from moving along its band. Any band still running 120 minutes into the search is stopped, and so is any relaxation at 180 minutes. Within one search, any second potential only recalculates the energies, with no atom moved, and its figures aren't given here."]}, "run_times": {"this_calculation": ["The learned potential PET-MAD, relaxations and nudged elastic bands for a vacancy's hops (63 atoms, minima and saddles relaxed again with 255 atoms): 4.9 min on 16 vCPUs (Intel Xeon).", "The learned potential PET-OMat, relaxations and nudged elastic bands for a vacancy's hops (63 atoms, minima and saddles relaxed again with 255 atoms): 6.2 min on 16 vCPUs (AMD EPYC).", "Together these used 3.0 vCPU-hours."]}}